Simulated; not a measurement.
{"formula": "SrCaCuGe3", "space_group": "Fmmm", "property": "Bader charges", "method": {"name": "r²SCAN, with Bader's analysis of the density", "program": "our DFT code", "known_error": "In our tests on over 100 crystals, our DFT code's and VASP's mean charges of an element differed by 0.01 e in the median, and by about 0.3 e at most, in perchlorates, where our DFT code's match a calculation with all the electrons."}, "notes": ["Sites are numbered by element in the order of the structure's list, and are given only where an element's atoms differ by 0.05 e or more.", "A Bader charge is not an oxidation state: in a salt it's usually smaller, and in an alloy it also counts how the atoms share the space.", "Our own script averages the atoms' charges, and gives any maximum of the density on a bond between two like atoms of a non-metal or metalloid to those atoms.", "Electrons between the atoms, as in an electride, count as an atom's unless the density has a maximum there."], "values": {"mean_charges_e": {"Sr": 1.38, "Ca": 1.42, "Cu": -0.38, "Ge": -0.81}, "charges_of_unlike_sites_e": {"Ge1": -0.87, "Ge2": -0.77}, "mean_basin_volumes_Å3": {"Sr": 19.1, "Ca": 15.1, "Cu": 20.0, "Ge": 27.3}}, "structure": {"cell": {"a": 8.336, "b": 9.018, "c": 14.506}, "sites": [["Sr", "8f", 0.25, 0.25, 0.25], ["Ca", "8h", 0, 0.2421, 0], ["Cu", "8i", 0, 0, 0.3332], ["Ge", "8i", 0, 0, 0.168], ["Ge", "16n", 0.2409, 0, 0.4164]], "relaxed_in": "r²SCAN", "starting_structure": "a calculated one from the Open Quantum Materials Database"}, "ground_state": {"method": "r²SCAN", "program": "our DFT code", "energy_above_hull_meV_per_atom": 13, "magnetic_order": "none"}, "notes_on_the_results": {"notes": ["The remaining notes are on the crystal's structure and ground state.", "Another structure of this formula, one from OQMD in space group Fmmm too but with its atoms arranged differently, lies 12 meV per atom below the crystal."]}, "run_times": {"this_property": ["Our DFT code, r²SCAN single point with Bader charges (12 atoms, 360 k-points): 17 s on 16 vCPUs (AMD EPYC)."]}}